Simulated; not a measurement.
{"material": "amorphous W₇₆Zn₂₄", "nominal_atomic_percent": {"W": 76.0, "Zn": 24.0}, "how_its_cells_were_made": "The learned potential PET-MAD-S 1.6 cooled 6 melts of about 100 atoms (starting temperature 2700 to 3200 K) at 23 to 66 K/ps, with its pressure corrected to DFT's, to 45% of their starting temperature, and then to 300 K in a few ps. VASP, in r²SCAN at one k-point, without spin, then relaxed each glass's atoms and volume at 0 K. So fast a quench leaves more disorder than a real glass has, and the composition may really crystallise or unmix.", "cell": "Number 6 of 6. One cell's values scatter about the glass's.", "atoms_in_the_cell": {"W": 76, "Zn": 24}, "structure": {"method": "A learned potential's quench, relaxed in r²SCAN by VASP.", "cubic_cell_side_angstrom": 11.67, "positions_angstrom": {"W": [[6.3, 9.37, 8.18], [10.23, 8.5, 6.7], [10.03, 1.27, 6.71], [1.0, 0.74, 5.64], [11.22, 10.06, 10.68], [7.11, 4.25, 9.73], [2.43, 6.29, 10.08], [2.83, 5.96, 0.95], [7.13, 6.97, 9.16], [8.54, 3.46, 5.56], [6.41, 5.05, 4.62], [1.19, 5.59, 3.35], [9.24, 6.52, 4.62], [11.53, 7.62, 9.0], [11.34, 8.08, 4.12], [4.78, 5.57, 8.81], [8.62, 9.32, 4.55], [5.19, 7.99, 1.81], [5.18, 3.07, 8.23], [5.32, 0.33, 7.41], [8.5, 2.11, 10.72], [10.46, 0.61, 0.48], [2.48, 6.87, 7.53], [11.38, 10.73, 7.91], [0.19, 4.94, 8.46], [2.17, 8.01, 2.38], [7.76, 7.8, 6.59], [2.67, 1.02, 3.13], [6.08, 2.52, 5.66], [1.89, 9.27, 9.46], [0.09, 0.4, 2.82], [2.81, 3.47, 1.78], [6.75, 10.2, 2.58], [4.4, 8.03, 9.27], [1.55, 10.7, 0.93], [4.4, 3.8, 11.2], [11.01, 9.44, 1.81], [1.49, 10.08, 3.82], [10.75, 6.56, 2.01], [5.74, 1.59, 10.43], [5.24, 6.36, 11.3], [5.27, 7.28, 6.51], [6.64, 7.56, 4.02], [4.28, 3.3, 3.96], [1.19, 9.27, 6.47], [0.61, 2.14, 8.09], [0.16, 6.42, 6.21], [7.87, 0.53, 4.99], [10.67, 10.83, 5.1], [5.54, 10.79, 0.27], [6.85, 3.54, 0.53], [8.66, 10.49, 0.12], [5.09, 1.93, 1.77], [9.55, 3.36, 8.28], [3.41, 0.87, 0.15], [11.03, 2.88, 10.51], [8.4, 10.71, 7.06], [1.85, 3.54, 10.75], [8.65, 8.22, 2.09], [9.03, 9.22, 9.13], [2.37, 11.44, 7.71], [9.85, 0.47, 9.3], [3.9, 10.53, 2.31], [9.23, 11.17, 2.75], [7.01, 4.92, 7.17], [9.77, 7.87, 11.23], [3.59, 8.89, 11.63], [6.89, 8.63, 11.26], [1.83, 4.51, 5.73], [4.31, 4.8, 6.28], [1.11, 0.46, 10.13], [7.19, 11.31, 9.71], [7.52, 1.81, 7.85], [0.92, 7.94, 0.05], [3.22, 1.73, 9.21], [3.28, 2.1, 6.22]], "Zn": [[3.41, 11.12, 5.29], [0.22, 4.06, 1.37], [3.97, 6.16, 3.73], [7.52, 0.96, 1.25], [0.92, 2.89, 3.76], [7.35, 2.79, 3.17], [7.87, 6.1, 0.13], [2.28, 7.39, 4.98], [3.83, 9.39, 7.06], [9.53, 5.58, 9.8], [9.49, 4.08, 0.76], [6.15, 10.0, 5.5], [11.61, 5.6, 11.1], [4.25, 10.85, 9.62], [9.5, 5.86, 7.3], [4.22, 8.79, 4.29], [2.62, 4.08, 8.23], [10.32, 4.3, 3.54], [5.3, 0.49, 4.1], [1.04, 1.78, 0.85], [8.03, 5.33, 2.5], [10.0, 1.86, 4.04], [11.12, 3.64, 6.04], [5.28, 5.02, 2.02]]}}, "density": {"method": "The volume that VASP's r²SCAN gave after the learned potential's quench.", "known_error": "Against 31 measured amorphous metals it was 3% high on average, and its root-mean-square error in a change was 9%.", "g_per_cm3": 16.2}, "resistivity": {"method": "Calculated by the Kubo–Greenwood formula, in r²SCAN without spin, by our plane-wave PAW DFT code, at 500 eV on a shifted 3×3×3 mesh. The formula's delta function is broadened to a half-width of 0.1 eV at 1/e of its height. The conductivity is averaged over the axes. The structure is VASP's relaxed one, with no thermal motion, so the temperature enters only by the Fermi function. Spin–orbit coupling, localisation beyond the cell, and a real sample's impurities, voids and surfaces are left out.", "known_error": "It narrowly missed our bar on 93 measured amorphous metals with under 40% of Mn, Fe and Co. It was about 10% low on average, and the root-mean-square error of the logarithm was 26% (32% among films), against 53% for one constant. By a split made afterwards, the 71 that are based on transition metals give 21% against 28%, with 83% of clearly different pairs in the right order, where our bar is 85%. All ten that measure over 300 µΩ cm came out at 0.4 to 0.7 of that. Only one of the 93 held nitrogen, and none was a boride or phosphide of an early transition metal.", "cautions": ["Some of these results are doubtful; see the notes after them."], "at_300_k_microohm_cm": 172.0, "at_other_broadenings_microohm_cm": {"0.05 eV": 166.0, "0.2 eV": 164.0, "0.4 eV": 152.0}, "notes_on_the_results": {"cautions": ["In this cell, Bragg reflections are stronger than in most of our glasses, and such partial order can lower the resistivity.", "In this cell, the program found no broadening at which the conductivity is level at 300 K.", "Among the checked alloys that were calculated at 100 to 200 µΩ cm, one constant did as well as this method (22%), so a small difference from another such alloy may not be real."]}}, "density_of_states": {"method": "Our sums over the same levels, in r²SCAN without spin, by our plane-wave PAW DFT code, each broadened by exp(−x²/s²) with s = 0.15 eV, and counting both spins.", "known_error": "It wasn't checked against measurements. A measured Sommerfeld coefficient is larger than the bare one, by the electrons' coupling to vibrations and spins.", "at_the_fermi_level_per_ev_and_atom": 0.56}, "run_times": ["r²SCAN ground state and Kubo–Greenwood sums in our DFT code (100 atoms): 310 s on 16 vCPUs (AMD EPYC)."]}